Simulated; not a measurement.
{"formula": "MnZr2TiS6", "space_group": "R3", "property": "band gap", "method": {"name": "HSE06, without phonons or spin–orbit coupling", "program": "dft", "known_error": "In our tests on 44 magnetic insulators of 3d metals, HSE06 missed the measured gap, mostly an edge of absorption, by 0.7 eV on average, and was usually too wide."}, "notes": ["The least direct gap is taken within one spin.", "HSE06 can hold up moments and open a false gap in a compound that is really a metal, as many with one d electron or a mixed valence are.", "Coordinates of k are in the reciprocal axes of the conventional cell.", "The remaining notes are on the crystal's structure and ground state.", "Without a U, r²SCAN can turn an insulating sulfide or selenide with moments into a metal, as r²SCAN did GaV₄S₈ in our tests, though most such metals had no gap in HSE06 either.", "r²SCAN can give a metal moments that are too large, or that the real one lacks, and can choose the wrong order."], "caution": "The crystal's structure or ground state is in some doubt; see the notes after the results.", "values": {"band_gap_eV": 0.11, "gap_type": "indirect", "valence_top_at": "zone-boundary point k = (0, 0, 1.5)", "conduction_bottom_at": "zone-boundary point k = (0, 0.5, 1)", "least_direct_gap_eV": 0.6, "least_direct_gap_at": "zone-boundary point k = (0, 0.5, 1)"}, "structure": {"cell": {"a": 6.316, "c": 17.599}, "sites": [["Mn", "3a", 0, 0, 0], ["Zr", "3a", 0, 0, 0.1832], ["Zr", "3a", 0, 0, 0.6861], ["Ti", "3a", 0, 0, 0.5071], ["S", "9b", 0.015, 0.3498, 0.2606], ["S", "9b", 0.0108, 0.682, 0.0946]], "relaxed_in": "r²SCAN", "starting_structure": "a calculated one from the Alexandria database"}, "ground_state": {"method": "r²SCAN", "program": "dft", "energy_above_hull_meV_per_atom": 77, "band_gap_eV": 0.0, "magnetic_order": "ferrimagnetic", "kind_of_order_is_decided_in_this_method": false}, "notes_on_the_results": {"notes": ["Both edges belong to the minority spin.", "The remaining notes are on the crystal's structure and ground state.", "The magnetic order is undecided, since the states that were compared may fill their orbitals differently.", "A distortion to a lower symmetry strains the crystal by up to 0.3% and shifts atoms by up to 0.05 Å, which is averaged out in the structure that is given."]}, "run_times": {"this_property": ["HSE06 single point with band energies, 3 runs (10 atoms, 100 k-points, spin-polarised): from 2.2 min (bands at 10 k-points) to 2.3 min (bands at 7 k-points) on 16 vCPUs (AMD EPYC), summing to 6.8 min.", "PBEsol+U single point, 2 runs (10 atoms, 3×3×3 k-mesh, spin-polarised): 9 to 38 s each on 4 vCPUs.", "PBEsol+U search for the lowest filling of the orbitals (10 atoms, 3×3×3 k-mesh, spin-polarised, light settings): 57 s on 4 vCPUs (Intel Xeon).", "Together these used 1.9 vCPU-hours."]}}